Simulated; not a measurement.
{"formula": "Ti2FeNi", "space_group": "P4/mmm", "property": "magnetocrystalline anisotropy and orbital moments", "method": {"name": "r²SCAN with spin–orbit coupling, in the projected form, by second variation, summed by tetrahedra", "program": "dft", "known_error": "On 20 ferromagnetic metals in our tests, given their measured structures and orders, it had the measured easy direction for 16 and the anisotropy constant within a factor of two for 10, but another order can reverse its sign. r²SCAN has no unique form for spins that can tilt. On 60 random magnets with small cells, in the DFT code but with smearing, older PAW data and coarser k-meshes, the spin–orbit part in its multicollinear form, which we trust less, differed from the projected form's by a median of 21%, and had the other sign for 6. In the projected form, second variation came within 10% of self-consistent runs for 56 of the 58 of those that had both."}, "notes": ["The anisotropy is for 0 K, and includes the dipolar energy. We haven't tested the orbital moments against measurements.", "The remaining notes are on the crystal's structure and ground state.", "r²SCAN puts the magnetic metals Cr, Fe and Co too low in energy beside many of their compounds, so one that has been made can seem unstable, most of all where that element is among its competing phases.", "r²SCAN can give a metal moments that are too large, or that the real one lacks, and can choose the wrong order."], "values": {"anisotropy_constant_MJ_per_m3": -0.18, "anisotropy_energy_meV_per_magnetic_atom": -0.061, "easy_plane_at_right_angles_to": "c", "direction_is_clear_of_the_k_point_error": true, "spin_magnetisation_T": 0.08, "orbital_moments_μB": {"spins along c": {"Ti": -0.009, "Fe": 0.026, "Ni": 0.014}, "spins along a": {"Ti": -0.01, "Fe": 0.027, "Ni": 0.011}}}, "structure": {"cell": {"a": 4.191, "c": 3.036}, "sites": [["Ti", "2e", 0, 0.5, 0.5], ["Fe", "1a", 0, 0, 0], ["Ni", "1c", 0.5, 0.5, 0]], "relaxed_in": "r²SCAN", "starting_structure": "a calculated one from the Alexandria database"}, "ground_state": {"method": "r²SCAN", "program": "dft", "energy_above_hull_meV_per_atom": 36, "magnetic_order": "ferrimagnetic"}, "notes_on_the_results": {"notes": ["Spin–orbit coupling is added to the collinear state by second variation. In r²SCAN the spin moments within atomic spheres are Ti −0.48, Fe 1.65, Ni 0.14 μB. The magnetic atoms are taken to be those of Fe.", "The spins lie in the plane at right angles to c. Along c they cost 0.061 meV per magnetic atom more, so K = −0.183 MJ/m³, to within about 0.020 from the k-points and how they are summed.", "In meV per magnetic atom, the energy along a less that along c is made of −0.060 from spin–orbit coupling in second variation with smearing, −0.005 from removing the smearing and +0.004 from the dipolar fields between the atoms (without a sample's shape). Half the change in each element's spin–orbit energy is Ti −0.011, Fe −0.023, Ni −0.024. That splits what two elements cause together equally between them, and would add up to the first part if second order were exact.", "Orbital moments are means over a site's atoms, projected on orthogonalised (Löwdin) atomic orbitals, in second variation, and positive where parallel to the atom's spin.", "The anisotropy field 2|K|/M would be 6.0 T, but no field, magnetic hardness or energy product is given as a value where μ₀M is under 0.2 T.", "The dipolar part is summed over the spin density of the run without spin–orbit coupling. It leaves out each atom's field on itself, taking an atom to be all the points that lie nearest to it. With touching spheres as the atoms, it would be +0.003 meV per magnetic atom, in place of +0.004.", "In its projected form, r²SCAN sees the spin density only along the direction that is being tested, so a tilt of the spins away from that direction has no exchange field.", "The finest k-mesh has 5,488 points. The directions' energies are summed on it by tetrahedra, which have no smearing but converge more slowly with the k-mesh. The density, the spin and orbital moments and the elements' shares have a Gaussian smearing of 0.1 eV. The PAW data and the cutoff, of 561 eV, are the defaults of the DFT code."]}, "run_times": {"this_property": ["r²SCAN single point (4 atoms, 686 k-points, spin-polarised): 10 s on 4 vCPUs (Intel Xeon).", "NumPy and SciPy, dipolar sum over the spin density: 1 s on 4 vCPUs (Intel Xeon).", "r²SCAN single point with force-theorem magnetic anisotropy, continued from the converged state (4 atoms, 686 k-points, 5,488-point k-mesh for the non-self-consistent bands, spin-polarised): 75 s on 4 vCPUs (Intel Xeon).", "Together these used 5.7 vCPU-minutes."]}}